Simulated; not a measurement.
{"formula": "Ba2Pt6ZnAs", "space_group": "C2/m", "property": "Bader charges", "method": {"name": "r²SCAN, with Bader's analysis of the density", "program": "our DFT code", "known_error": "In our tests on over 100 crystals, our DFT code's and VASP's mean charges of an element differed by 0.01 e in the median, and by about 0.3 e at most, in perchlorates, where our DFT code's match a calculation with all the electrons."}, "notes": ["Sites are numbered by element in the order of the structure's list, and are given only where an element's atoms differ by 0.05 e or more.", "A Bader charge is not an oxidation state: in a salt it's usually smaller, and in an alloy it also counts how the atoms share the space.", "Our own script averages the atoms' charges, and gives any maximum of the density on a bond between two like atoms of a non-metal or metalloid to those atoms.", "Electrons between the atoms, as in an electride, count as an atom's unless the density has a maximum there.", "The values leave out spin–orbit coupling."], "values": {"mean_charges_e": {"Ba": 1.38, "Pt": -0.57, "Zn": 0.45, "As": 0.18}, "charges_of_unlike_sites_e": {"Pt1": -0.51, "Pt2": -0.59}, "mean_basin_volumes_Å3": {"Ba": 25.4, "Pt": 23.1, "Zn": 13.8, "As": 16.4}}, "structure": {"cell": {"a": 12.292, "b": 5.654, "c": 8.241, "beta": 130.03}, "sites": [["Ba", "4i", 0.2632, 0, 0.8198], ["Pt", "4i", 0.2467, 0, 0.3715], ["Pt", "8j", 0.0318, 0.239, 0.296], ["Zn", "2a", 0, 0, 0], ["As", "2d", 0, 0.5, 0.5]], "relaxed_in": "r²SCAN", "starting_structure": "a calculated one from the Alexandria database"}, "ground_state": {"method": "r²SCAN", "program": "our DFT code", "energy_above_hull_meV_per_atom": 84, "magnetic_order": "none"}, "run_times": {"this_property": ["Our DFT code, r²SCAN single point with Bader charges (10 atoms, 400 k-points): 17 s on 16 vCPUs (AMD EPYC)."]}}